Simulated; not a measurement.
{"formula": "CaIrP", "space_group": "I4_1md", "property": "optical response and colour of a metal", "method": {"name": "r²SCAN", "program": "dft", "known_error": "In our tests on 21 metals, its reflectance near 633 nm missed the measured one by 4 percentage points in the median, but by 19 to 28 in copper, TiN and AuAl₂, and in an earlier test by 38 in VN."}, "notes": ["The spectrum is that of independent particles, without local fields or spin–orbit coupling. The free electrons' damping isn't calculated, but taken as 0.1 eV. The transitions between bands are smeared by 0.1 eV, and their lifetimes, which would smooth peaks and dips, are left out.", "A reflectance is a flat surface's at normal incidence, and the colour is that of its mirror reflection in daylight. They and ε are means over polarisations. The film is free-standing and has that mean ε, and the sunlight is AM1.5G. The sphere is far smaller than the wavelength, and a value for a range is a mean over photon energy. The dip is the lowest clear local minimum from 390 to 750 nm, and its place is only rough.", "The lowest plasmon is taken as the first energy at which ε₁ rises through zero with an ε₂ under 2, or under 5 if that zero is sharp. The strongest peak of energy loss can lie far higher. Over 8 eV ε₁ often grazes zero, so the plasmon can be many eV wide, and another zero could have counted. Its energy hasn't been tested against measurement."], "structure": {"cell": {"a": 4.162, "c": 13.241}, "sites": [["Ca", "4a", 0, 0, 0], ["Ir", "4a", 0, 0, 0.413], ["P", "4a", 0, 0, 0.585]], "relaxed_in": "r²SCAN", "starting_structure": "a calculated one, made by putting other elements into a structure from the Materials Project or the Crystallography Open Database and relaxing it with the learned potential PET-OMat"}, "values": {"unscreened_plasma_energy_of_free_electrons_eV": 3.12, "least_unscreened_plasma_energy_over_polarisations_eV": 2.83, "polarisation_of_plasmon_and_onset": "across c", "lowest_plasmon_eV": 16.46, "interband_onset_eV": null, "reflectance_percent": {"450 nm": 49, "550 nm": 45, "633 nm": 50, "650 nm": 51}, "permittivity_at_633_nm": {"ε1": -3.0, "ε2": 14}, "dip_in_reflectance": {"wavelength_nm": 560, "reflectance_percent": 44}, "interband_ε2": {"0.5 eV": 49, "0.75 eV": 42, "1 eV": 26, "1.25 eV": 25, "1.5 eV": 23, "2 eV": 13, "3 eV": 9.2, "5 eV": 4.0}, "plasmonic_quality_−ε1/ε2_at_633_nm": 0.22, "colour_CIELAB": {"L*": 74, "a*": 1, "b*": -2, "C*": 2}, "sunlight_absorbed_by_an_opaque_piece_percent": 46, "daylight_through_a_10_nm_film_percent": 33, "width_of_hyperbolic_range_eV": 0.0, "absorption_of_a_small_sphere_in_water_um2_per_um3": {"400 to 700 nm": 18, "700 to 1350 nm": 7.5}, "mean_interband_ε2_from_800_to_2500_nm": 32}, "ground_state": {"method": "r²SCAN", "program": "dft", "energy_above_hull_meV_per_atom": 62, "magnetic_order": "none"}, "notes_on_the_results": {"notes": ["The free electrons' plasma energy is 3.12 eV (3.3 across c and 2.8 along c). The plasmon is given for light polarised across c, where the crystal conducts best. That polarisation's ε₁ first rises through zero at 1.33 eV, but with an ε₂ of 13 that is too damped to count as a plasmon. The lowest zero that is sharp, or has little loss, is the plasmon at 16.46 eV.", "For light polarised across c, the ε₂ of the transitions between bands is already over 1 at 0.3 eV, the lowest energy that is looked at, so no onset is given. A clear window, in which it stays under 1 just above the plasmon, is looked for only where the plasmon lies under 5 eV.", "At 633 nm, by axis, ε is 2.7 + 11i across c and −14 + 19i along c. Depending on the polarisation, it reflects 40% across c and 70% along c, a contrast of 31 points by the unrounded values.", "Between 0.5 and 5 eV, a small sphere of it in water absorbs with its most prominent peak at 4.02 eV, where its cross-section for each volume is 72 μm² per μm³ and ε is −1.4 + 3.7i for the polarisation that absorbs most. The sphere's plasmon needs ε₁ near −3.5 and a small ε₂.", "From 1.37 eV to 2.92 eV, ε₁ is negative for one polarisation and positive for another, and that is the widest of several such stretches. But to count as hyperbolic it has to be larger in size than ε₂ in both, and no such range is 0.05 eV wide. Within that stretch it comes nearest at 2.17 eV, where ε is 4.2 + 10i across c and −6.2 + 15i along c.", "The remaining notes are on the crystal's structure and ground state.", "The crystal lies 62 meV per atom above another structure of this formula, one built by analogy with a form of SrIrP, in space group P2_13."]}, "run_times": {"this_property": ["r²SCAN single point with independent-particle optics (6 atoms, 512 k-points, 87 bands, k·p interpolation between the k-points): 81 s on 4 vCPUs (Intel Xeon)."]}}